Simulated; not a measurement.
{"formula": "CsSCN", "space_group": "Pnma", "property": "relaxed structure and ground state", "method": {"name": "MS2", "program": "VASP 6.6.1", "in_general": "The crystal is relaxed with density functional theory in VASP, a plane-wave PAW code, using MS2, a meta-GGA functional, with spin. DFT starts from a learned potential's guess (PET-MAD or PET-OMat) where that lies near the starting structure, and from the starting structure too where the guess goes far. A few collinear magnetic orders are tried wherever a moment survives, and the relaxation keeps the starting symmetry unless such an order lowers it. All this is at 0 K, for perfectly ordered crystals, without zero-point energy, spin–orbit coupling, a Hubbard U or long-range dispersion forces. VASP gives the energies, forces and stresses, and our own optimiser moves the atoms and the cell, with the stress corrected for the finite cutoff. In our tests, runs on one structure settled in states up to 0.17 eV per atom apart, and volumes were up to 8% too small."}, "structure": {"cell": {"a": 8.114, "b": 6.352, "c": 8.38}, "sites": [["Cs", "4c", 0.1768, 0.25, 0.107], ["C", "4c", 0.1752, 0.25, 0.5604], ["N", "4c", 0.2883, 0.25, 0.4725], ["S", "4c", 0.0209, 0.25, 0.6867]], "relaxed_in": "MS2", "starting_structure": "a calculated one from the Materials Project", "before_relaxation": {"space_group": "Pnma", "cell": {"a": 8.129, "b": 6.44, "c": 8.51}, "sites": [["Cs", "4c", 0.1805, 0.25, 0.1048], ["C", "4c", 0.1735, 0.25, 0.5589], ["N", "4c", 0.285, 0.25, 0.4678], ["S", "4c", 0.0241, 0.25, 0.6874]]}}, "values": {"volume_Å3_per_atom": 26.99, "density_g_per_cm3": 2.94, "formation_energy_eV_per_atom": -0.475, "band_gap_eV": 4.81, "least_direct_gap_eV": 4.81, "magnetic_order": "none"}, "notes_on_the_results": {"notes": ["Relaxed CsSCN: space group Pnma, 16 atoms in the primitive cell, 26.99 Å³ per atom, 2.94 g/cm³", "Neighbours: Cs has 4 N (1 at 3.19, 1 at 3.22 and 2 at 3.38 Å), 3 C (2 at 3.42 and 1 at 3.80 Å) and 6 S at 3.72 to 4.07 Å [2 more C at 4.28 to 4.31 Å]. C has 1 N at 1.18 Å, 1 S at 1.64 Å (N–C–S 179°) and 2 Cs at 3.42 Å. N has 1 C at 1.18 Å and 4 Cs (1 at 3.19, 1 at 3.22 and 2 at 3.38 Å). S has 1 C at 1.64 Å and 6 Cs at 3.72 to 4.07 Å.", "Formation energy: −0.475 eV per atom, from bcc Cs (space group Im-3m), graphite (space group P6_3/mmc), N₂ molecules and orthorhombic S₈ (space group Fddd).", "Magnetism: no moments survive from a start with parallel spins.", "Band gap (MS2): 4.81 eV, direct, at a point near k = (0, 0.2, 0.5). The valence bands are as high at the zone-boundary point k = (0, 0.5, 0.5), to within 0.01 eV. Here k is in the reciprocal axes of the conventional cell."]}, "run_times": {"this_calculation": ["VASP, MS2 single point, 2 runs (16 atoms): 4.2 min (3×3×3 k-mesh, spin-polarised, light settings) and 6.0 min (54 k-points) on 4 vCPUs (AMD EPYC).", "The learned potential PET-OMat, finite-difference Hessian to precondition DFT's relaxation (16 atoms): 10 s on 4 vCPUs (Intel Xeon).", "VASP, MS2 relaxation (16 atoms, 3×3×3 k-mesh, 6 steps): 5.1 min on 16 vCPUs (Intel Xeon).", "VASP, MS2 single point with band energies (16 atoms, 24 k-points, bands at 109 k-points): 13 min on 16 vCPUs (AMD EPYC).", "Together these used 5.6 vCPU-hours."]}}